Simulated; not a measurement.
{"property": "XPS core-level shifts at a defect", "host": "monoclinic HfO₂", "formula": "HfO2", "space_group": "P2_1/c", "defect": "Ca on a site of Hf next to an interstitial Cu", "symbol": "Ca_Hf–Cu_i(-1)", "charge": -1, "series": ["Core-level shifts of Ca in monoclinic HfO₂", "Core-level shifts of Cu in monoclinic HfO₂", "Core-level shifts of the host's atoms around a guest on a site of Hf next to an interstitial Cu in monoclinic HfO₂"], "method": "Every value is calculated by DFT, and not measured, in the plane-wave PAW program VASP 6.6.1. The cell has 144 sites, on a lattice from r²SCAN in our DFT code, with one mean-value k-point, a cutoff of 410 eV, a finer grid for the density than usual and the PAW files Ca_sv, Cu, Hf_sv_GW and O. The start is the lowest state of this charge in an earlier search of many sites, shapes and spins, in r²SCAN and HSE06. Its relaxation is in the meta-GGA r²SCAN, as a closed shell. That state's bonds, charges and core levels are used to choose at most three atoms, within 5.5 Å of the defect. On that structure, r²SCAN, the screened hybrid HSE06 and the GGA PBEsol give each one's binding energy as the difference of two total energies (ΔSCF), without and with a whole core hole. Its electron leaves the cell, the valence electrons relax, and the atoms and the other core electrons are held. The hole has no spin, and there is no spin–orbit coupling. Such an energy holds a constant of the PAW file, so only its shift is given, from a reference in the same supercell. Our own code aligns each cell with the perfect one by its far atoms' core levels, and takes out the potential of a charged defect's images, as Kumagai and Oba's point charges (Phys. Rev. B 89, 195205) in the crystal's calculated static permittivity. Bader charges are from critic2, with the smooth valence density summed in the whole density's basins, so they can differ from all-electron ones. The warm-ups start from neutral atoms' density, which in a charged cell draws a harmless warning from VASP's mixer (BRMIX).", "definitions": "A positive shift is to a higher binding energy. It's that between two peaks of one sample, with one Fermi level, in the limit of few defects. A defect that moves the Fermi level also moves all the peaks together, which isn't counted. A charged defect's own potential is counted, with no screening by free carriers or by a nearby defect of the other sign. The initial-state part is from the Kohn–Sham core level in the ground state, and the screening part is the rest, which is negative where the electrons screen the hole better than at the reference. The final state is the one that an SCF with a closed shell reached, and there are no satellites, widths or intensities. Few atoms lie beside a dilute defect, so a shift doesn't show that its peak could be seen. A small v is a vacancy.", "lab_check": "This method missed its lab check, whose mark was a mean miss of 25%. On 36 shifts of a host's atom with one or two known bonds changed, r²SCAN's mean miss was 0.63 eV, or 56% of the measured shifts' mean size (59% in HSE06 and 52% in PBEsol). Of the 34 that were measured at 0.3 eV or more, it gave 33 the right sign and 1 almost no shift, but it gave the smaller shift of Si–H in silicon the wrong sign. All are lines of O, C, Si, Ge or As, so no metal's line was checked, and none was measured at a lone defect in a bulk crystal. They are of the same bond at a surface, at an interface or in a film, where its strain, screening and charge differ. Our shift was too large in 13 of the 14 where our defect was charged (mostly O–H), and too small in 15 of the 22 where it was neutral. On 6 shifts between two forms of a guest, mostly in heavily doped or implanted samples, r²SCAN's mean miss was 2.55 eV (89%), with every sign right. Most of that miss is from two shifts in SiO₂ between forms of opposite charge, which it made about 2.5 times too large.", "known_error": "In our tests in r²SCAN, a cell about twice as large moved 35 shifts at 16 charged defects by a mean 0.02 eV (1.5% of their mean size) and at most 0.08, and 12 shifts at 6 neutral ones by a mean 0.04 eV (6%) and at most 0.15, at a deep defect in silicon. A cutoff of 600 eV with harder PAW files for the light elements moved 20 shifts by a mean 0.01 eV (0.7%). Like atoms' core levels in the perfect cells differ by up to 0.04 eV, and mostly by under 0.01, so a shift of under 0.1 eV means little. Searching 61 defects again, with three times the random moves, found a lower state at 7 of their 183 stable charges (4%).", "lines": [{"line": "Ca 2p", "atom": "Ca1", "which": "the defect's own Ca", "neighbours_in_r²SCAN": "7 O at 2.27 to 2.37 Å and 1 Cu at 2.68 Å", "Bader_charge_in_r²SCAN_e": 1.54, "against": "the line of Ca_Hf(-2) in the same crystal", "shift_eV": {"r²SCAN": 0.22, "HSE06": 0.25, "PBEsol": 0.18}, "agreement_between_methods": "The three methods agree on the sign. They span 0.07 eV, or 32% of their mean size.", "parts_in_r²SCAN_eV": {"initial_state": 0.35, "screening": -0.13}, "alignment_and_images_included_in_r²SCAN_eV": 0.27, "reference_sites_in_r²SCAN": [{"neighbours": "7 O at 2.20 to 2.40 Å", "Bader_charge_e": 1.56}]}, {"line": "Cu 2p", "atom": "Cu2", "which": "the defect's own Cu", "neighbours_in_r²SCAN": "4 O at 1.88 to 2.37 Å, 3 Hf at 2.63 to 2.84 Å and 1 Ca at 2.68 Å", "Bader_charge_in_r²SCAN_e": 0.63, "against": "the line of Cu_Hf(-3) in the same crystal", "shift_eV": {"r²SCAN": 2.69, "HSE06": 2.75, "PBEsol": 2.58}, "agreement_between_methods": "The three methods agree on the sign. They span 0.17 eV, or 6% of their mean size.", "parts_in_r²SCAN_eV": {"initial_state": 3.0, "screening": -0.31}, "alignment_and_images_included_in_r²SCAN_eV": 0.49, "reference_sites_in_r²SCAN": [{"neighbours": "4 O at 1.96 to 2.48 Å", "Bader_charge_e": 0.78}]}, {"line": "O 1s", "atom": "O4", "which": "the O whose bonds the defect changes most, or one of several such, which is on or near a site of its own, 2.0 Å from the nearest part of the defect", "neighbours_in_r²SCAN": "1 Cu at 1.97 Å, 2 Hf at 2.04 to 2.10 Å and 1 Ca at 2.30 Å", "Bader_charge_in_r²SCAN_e": -1.29, "against": "the line of O on the same kind of site in the perfect crystal", "shift_eV": {"r²SCAN": -0.31, "HSE06": -0.36, "PBEsol": -0.25}, "shift_from_the_mean_line_of_all_its_sites_eV": {"r²SCAN": -0.56, "HSE06": -0.61, "PBEsol": -0.49}, "agreement_between_methods": "The three methods agree on the sign. They span 0.11 eV, or 36% of their mean size.", "parts_in_r²SCAN_eV": {"initial_state": -0.23, "screening": -0.08}, "alignment_and_images_included_in_r²SCAN_eV": -0.15, "reference_sites_in_r²SCAN": [{"share": 0.5, "neighbours": "4 Hf at 2.14 to 2.25 Å", "Bader_charge_e": -1.36, "shift_from_the_mean_eV": 0.24}, {"is_this_atom's": true, "share": 0.5, "neighbours": "3 Hf at 2.04 to 2.14 Å", "Bader_charge_e": -1.3, "shift_from_the_mean_eV": -0.24}]}], "structure_in_r²SCAN": {"shape": "One Ca lies on a 7-fold site of Hf, with 7 O at 2.27 to 2.37 Å and 1 Cu at 2.68 Å. One Cu lies between the sites, with 4 O at 1.88 to 2.37 Å, 3 Hf at 2.63 to 2.84 Å and 1 Ca at 2.68 Å. Those two atoms are 2.68 Å apart.", "largest_force_eV_per_Å": 0.02, "triplet_above_the_closed_shell_at_this_structure_and_k_point_eV": 3.57, "nearest_and_most_shifted_atoms": {"columns": "atom, x, y and z (Å from the defect's middle), Bader charge (e), and initial-state shift (eV; Ca 2p, Cu 2p, Hf 4f and O 1s) from its own site in the perfect crystal, or for one of the defect's own atoms from its reference", "rows": ["Ca1 -1.264 0.078 0.430 +1.54 +0.35", "Cu2 1.265 -0.078 -0.430 +0.63 +3.00", "O3 0.645 1.266 0.737 -1.26 +0.06", "O4 0.071 -1.638 -0.325 -1.29 -0.23", "O5 2.846 -0.967 -1.271 -1.35 +0.44", "O6 -1.825 1.612 -1.140 -1.35 -0.64", "O7 -2.836 -1.177 1.480 -1.36 -0.68", "O8 -2.323 1.701 1.643 -1.34 -0.50", "O9 -0.326 -0.630 2.419 -1.29 -0.65", "O10 -2.314 -1.081 -1.347 -1.35 -0.60", "O11 2.453 -1.115 1.345 -1.37 -0.03", "O12 1.082 1.997 -1.987 -1.31 -0.03", "Hf13 2.280 0.519 -2.776 +2.60 -0.16", "O14 0.537 -0.604 -2.946 -1.31 -0.09", "Hf15 1.802 -2.681 -0.054 +2.60 -0.26", "O16 3.434 1.549 -1.086 -1.36 -0.14", "Hf17 -1.536 -2.102 2.984 +2.64 -0.37", "O18 -4.130 1.939 -1.949 -1.30 -0.34"]}, "references": {"Ca_Hf(-2)": "One Ca lies on a 7-fold site of Hf, with 7 O at 2.20 to 2.40 Å.", "Cu_Hf(-3)": "One Cu lies 0.73 Å from a 7-fold site of Hf, with 4 O at 1.96 to 2.48 Å."}, "primitive_cell_Å": ["5.1136 0.0000 -0.0068", "0.0000 5.1816 0.0000", "-0.8647 0.0000 5.2237"], "supercell_matrix": [[-1, 2, -1], [1, 2, 1], [2, -1, -1]], "nearest_image_Å": 12.4}, "run_times": ["r²SCAN relaxation in VASP, with core levels and a triplet's single point, 3 runs (144 to 145 atoms): 701 to 3,014 s each on 16 vCPUs (AMD EPYC, Intel Xeon).", "r²SCAN relaxation of the perfect cell in VASP, with core levels (144 atoms): 401 s on 16 vCPUs (AMD EPYC).", "r²SCAN single point in VASP, and its Bader charges in critic2, 4 runs (144 to 145 atoms): 380 to 629 s each on 16 vCPUs (AMD EPYC).", "r²SCAN single points without a core hole and with each, in VASP, from a semilocal warm-up, 4 runs (144 to 145 atoms): 464 to 1,484 s each on 16 vCPUs (AMD EPYC).", "HSE06 single point without a core hole, in VASP, from a semilocal warm-up, 4 runs (144 to 145 atoms): 1,497 to 2,298 s each on 16 vCPUs (AMD EPYC, Intel Xeon).", "HSE06 single point with a core hole, in VASP, from a semilocal warm-up, 7 runs (144 to 145 atoms): 1,078 to 2,539 s each on 16 vCPUs (AMD EPYC, Intel Xeon).", "PBEsol single points without a core hole and with each, in VASP, from a semilocal warm-up, 4 runs (144 to 145 atoms): 318 to 615 s each on 16 vCPUs (AMD EPYC).", "PBEsol single point without a core hole, in VASP, from a semilocal warm-up (144 atoms): 178 s on 16 vCPUs (AMD EPYC)."]}